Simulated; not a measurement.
{"material": "amorphous Si₅₅H₃₇N₈ at 2.264 g/cm³", "nominal_atomic_percent": {"H": 37.0, "N": 8.0, "Si": 55.0}, "how_its_cells_were_made": "Learned potentials (NEPs) cooled 6 melts of about 137 atoms (starting temperature 2000 to 3000 K) at 4.7 to 25 K/ps, at the stated density. Of several coolings of each, the amorphous one of lowest energy was annealed by the learned potential PET-MAD. The amorphous ones were 6 from NEP89. VASP, in r²SCAN+rVV10 without spin, then relaxed each glass's atoms at 0 K. Springs hindered gas molecules from forming while it was hot. The density is an input. So fast a quench leaves far more dangling bonds than a real film has, and the composition may really crystallise or unmix.", "cell": "Number 3 of 6. One cell's values scatter about the glass's.", "atoms_in_the_cell": {"H": 49, "N": 11, "Si": 74}, "structure": {"method": "A learned potential's quench, last relaxed in r²SCAN+rVV10 by our DFT code.", "cubic_cell_side_angstrom": 11.873, "positions_angstrom": {"H": [[0.22, 8.22, 6.48], [6.01, 1.91, 7.48], [9.52, 0.88, 7.52], [0.09, 2.16, 6.84], [9.67, 0.84, 9.87], [8.42, 2.65, 10.13], [8.11, 10.95, 6.74], [9.87, 8.02, 5.27], [6.02, 9.46, 0.99], [2.4, 1.9, 6.23], [6.6, 6.38, 7.47], [0.19, 7.79, 2.17], [6.56, 5.36, 2.47], [3.07, 4.12, 5.41], [11.25, 3.98, 7.58], [7.77, 5.24, 0.49], [5.12, 8.44, 7.43], [9.12, 3.14, 7.36], [10.81, 9.59, 3.07], [4.33, 8.93, 4.58], [7.64, 4.32, 8.58], [0.42, 6.99, 3.82], [10.23, 9.88, 6.89], [4.1, 8.28, 2.21], [5.82, 5.43, 8.93], [7.51, 6.55, 9.87], [8.97, 6.83, 1.64], [4.23, 9.41, 11.19], [9.91, 10.72, 4.86], [1.44, 4.31, 7.06], [11.54, 0.09, 7.12], [3.77, 1.16, 7.55], [8.83, 10.1, 8.81], [7.35, 8.59, 9.97], [4.08, 2.04, 9.72], [5.79, 7.54, 4.56], [2.14, 2.75, 8.5], [7.44, 4.26, 6.66], [11.0, 2.13, 9.09], [5.3, 7.54, 9.88], [11.29, 6.23, 5.45], [9.25, 5.12, 10.61], [6.09, 7.38, 2.22], [1.47, 1.03, 8.71], [2.44, 11.85, 6.23], [0.35, 10.2, 5.55], [6.45, 0.46, 8.36], [6.15, 2.62, 9.43], [8.18, 9.73, 0.02]], "N": [[5.43, 5.06, 5.32], [0.61, 1.0, 4.54], [4.36, 3.71, 7.65], [9.98, 2.36, 4.29], [7.87, 1.29, 2.85], [9.89, 11.71, 5.06], [4.87, 2.27, 5.3], [7.55, 3.73, 4.14], [7.71, 1.43, 5.69], [10.47, 0.26, 2.49], [7.83, 6.4, 5.17]], "Si": [[7.77, 4.51, 2.59], [8.06, 2.56, 1.34], [3.39, 10.76, 6.54], [4.8, 3.7, 0.52], [4.03, 9.76, 2.33], [11.56, 6.87, 6.76], [7.61, 7.17, 6.72], [1.06, 2.24, 5.71], [4.76, 6.48, 4.59], [11.19, 3.03, 10.26], [0.71, 9.81, 8.76], [7.27, 3.53, 9.78], [5.55, 10.95, 5.72], [1.55, 6.08, 4.07], [11.08, 9.89, 10.47], [1.41, 3.34, 11.19], [10.53, 4.01, 4.61], [11.37, 5.07, 1.38], [0.84, 9.92, 0.26], [2.04, 10.11, 3.43], [4.21, 10.6, 0.22], [5.97, 10.47, 3.43], [3.55, 2.36, 8.37], [8.28, 2.22, 4.31], [1.49, 1.31, 1.42], [8.14, 9.42, 3.15], [8.99, 6.42, 9.94], [1.88, 11.7, 9.45], [1.99, 0.54, 3.55], [8.82, 11.6, 2.46], [0.23, 5.05, 9.95], [2.85, 6.87, 5.78], [0.19, 9.26, 2.35], [8.72, 8.24, 1.16], [4.15, 1.83, 3.76], [5.91, 11.28, 9.24], [3.47, 6.05, 2.69], [8.16, 11.2, 0.25], [2.56, 8.53, 9.29], [10.03, 8.02, 11.18], [7.12, 4.84, 5.35], [9.8, 5.61, 3.01], [6.38, 9.09, 6.93], [1.12, 5.49, 7.92], [3.4, 6.42, 0.35], [8.96, 7.38, 4.27], [1.36, 3.62, 1.71], [10.24, 3.1, 0.52], [2.24, 11.73, 11.71], [11.11, 1.02, 1.04], [5.42, 6.9, 11.22], [3.57, 3.75, 2.46], [6.55, 4.9, 11.53], [6.06, 11.75, 11.41], [9.96, 4.27, 6.9], [0.91, 3.88, 4.15], [6.04, 0.81, 2.63], [8.83, 0.3, 6.35], [3.04, 6.7, 8.03], [11.58, 10.51, 6.84], [6.48, 8.06, 0.96], [4.41, 3.82, 5.93], [1.87, 7.94, 11.47], [3.33, 4.48, 10.82], [9.55, 6.45, 7.74], [10.84, 0.88, 4.08], [7.43, 9.62, 8.93], [3.75, 10.51, 8.79], [6.02, 1.84, 0.54], [2.96, 9.02, 5.19], [11.82, 6.62, 11.55], [6.04, 1.31, 6.15], [4.41, 5.04, 8.76], [10.06, 0.0, 11.03]]}}, "density": {"method": "It's an input.", "g_per_cm3": 2.26}, "pressure": {"method": "The static pressure at that density, in r²SCAN+rVV10 by our DFT code.", "known_error": "It was within 1.5 GPa of VASP's in 19 films. It depends on the quench, and isn't a prediction of a deposited film's stress.", "gpa": 7.5}, "thermal_conductivity": {"method": "Calculated by the harmonic theory of Allen and Feldman, in r²SCAN+rVV10 without spin, by our plane-wave PAW DFT code. That relaxed the cell's atoms again at its volume, to 0.003 eV/Å, and found its force constants by perturbation theory, at 500 eV and the k-point (¼, ¼, ¼). They were interpolated to 4×4×4 wavevectors, with the long-ranged forces of the Born charges. A mode's diffusivity sums its couplings to the others by the heat flux, and we gave that sum's delta function a Gaussian's standard deviation of 1.2 meV, which is four spacings of the lower half of the modes. The modes have Bose–Einstein statistics, and the structure is frozen at every temperature. Anharmonicity, the long free paths of sound waves, any electrons' heat and a film's interfaces are left out.", "known_error": "It failed its check, and can read far too low. For 17 films of silicon nitride, silicon and carbon at room temperature, it gave a median 0.7 of the measured value, and 0.4 to 1.0 for eight in ten. It told them apart no better than one constant does. Hydrogenated silicon came out at a third of the measured value, and a bulk diamond-like carbon at under a tenth. Three carbon films read 0.8 to 1.5 at room temperature, and 0.4 to 0.9 at 100 K.", "at_300_k_w_per_m_k": 0.578, "along_x_y_and_z_at_300_k_w_per_m_k": [0.596, 0.587, 0.55], "by_temperature_w_per_m_k": {"100 K": 0.335, "150 K": 0.437, "200 K": 0.503, "250 K": 0.547, "300 K": 0.578, "400 K": 0.615, "500 K": 0.636, "600 K": 0.648}}, "dielectric_response": {"method": "Perturbation theory in r²SCAN+rVV10 by our DFT code, on a shifted 2×2×2 mesh, with the ions' part from the harmonic modes at Γ. One soft mode can dominate that part in a cell.", "known_error": "These weren't checked against measurements, and defect levels in a quenched cell's gap can inflate them. In 16 cells the electronic constant was a median 7% above that of a method in VASP, and the static one 11%.", "electronic_dielectric_constant": 10.5, "static_dielectric_constant": 13.1, "mean_born_charges_e": {"H": -0.57, "N": -3.06, "Si": 0.83}}, "run_times": ["r²SCAN+rVV10 relaxation, perturbation theory with a field and Allen–Feldman sums in our DFT code (134 atoms): 1,735 s on 16 vCPUs (AMD EPYC)."]}